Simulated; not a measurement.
{"film": "amorphous In–Zn oxide (In:Zn = 5:1)", "defect": "one added O", "series": "Added O atoms in amorphous In–Zn oxide (In:Zn = 5:1), from site to site", "method": "Plane-wave PAW DFT in our DFT code, at the one k-point (¼, ¼, ¼) and at the film's own fixed lattice. r²SCAN found the structures, with the middle of a smooth cutoff at 330 eV in the searches and then at 540 eV. HSE06, DD-PBE0 and HISS are single points at those structures, at 510 eV. DD-PBE0 has 1/ε∞ = 0.244 of exact exchange, by the film's calculated ε∞, and HISS is a double range-separated hybrid. An even number of electrons was relaxed without spin, and then tested for a lower magnetic state in r²SCAN, but in the hybrids only at a peroxide's saddles with a narrow gap. \"HSE06, relaxed\" is no single point, but has each structure converged again in HSE06. At each charge DFT relaxed starting structures about the site. Where a first round of those gave a form of the wanted sort, with an even number of electrons, a learned potential proposed more. The lowest form of that sort was taken, which needn't be the lowest in the cell. Where hops were searched, it then settled, step by step, into any lower minimum that it reaches with its charge kept, either over less than 0.2 eV or, if that minimum is no hop away, by a way no higher than its lowest hop. The film wasn't annealed about it. At −2 the added O is an oxide ion like the rest, and is taken to be the one that is left over when all O are matched to the perfect film's sites by the least movement. At 0 two O are bonded, as a peroxide. The first starts lay within about 3.5 Å of the chosen O, and were followed wherever they relaxed to. The charge −1, which has one hole within 4.2 Å of the added O, was searched from their forms. A single hole counts as trapped if two atoms have at least 0.45 of its spin in r²SCAN, by Hirshfeld's moments. r²SCAN tends to spread a hole, and to distort the film too little about it. It may find none where a hybrid would, and the hybrids' single points may bind one too weakly. That, or a missed form, would make the correlation energy U too low. So a hole was also relaxed in HSE06 directly, with the metals pushed back from one O near the defect, and the spin set there. It began from r²SCAN's lowest minimum, or from the form with no hole, and r²SCAN's starts may include its result. In \"HSE06, relaxed\", levels and comparisons between sites take the lower of the two forms, unless that hole went over 4.2 Å away. Where it's over 0.1 eV the lower, those comparisons leave out the other methods' values that involve this charge, as a film's means always do. They leave out those values in every method where HSE06's hole didn't stay at the defect, and r²SCAN's lies over 0.2 eV above one that spread or went elsewhere. A formation energy has the Fermi level at the same method's conduction edge, counts O from ½O₂ at rest, and has Kumagai and Oba's correction for a charge's images. A level (q/q′) is the Fermi level at which those charges' lowest forms tie. Unless they say otherwise, levels are counted from the same method's conduction edge in the perfect cell, with its atoms at rest, so a positive one is in the band. The valence edge is that cell's highest filled level, and a level under it means that the holes would rather be in the band. Two charges' forms may lie at different places, and what is calculated from both then includes the energy of that move. The edges are from a 2×2×2 mesh through Γ. Electrons that spread over more than a quarter of the atoms are the band's, and give no value. Atoms' charges and spins, lengths and harmonic wavenumbers are r²SCAN's, the last with all but the defect's own atoms held. A free energy adds the ideal gases, those atoms' modes and an O₂'s spin states, less the chosen O's three modes for each O of the film that those atoms include or replace, and no other change in the film's vibrations or edges. To see whether the glass itself had relaxed, each of r²SCAN's forms was undone and relaxed, which can miss a gain. A form one hop away wasn't, and may include one. It's the end of a hop that was recorded, and others may end lower. In, Ga and Zn count as bonded to O, F or N within 2.65, 2.35 and 2.5 Å, and to Cl within 0.35 more. Two anions are bonded within 2.1 Å, or 2.3 with Cl. A metal's count of O leaves out an added O₂. Its bond to O is broken or made if it passes that length by 0.15 Å on both sides. Coordinates are in Å from the middle of the defect's anions, or from the O that has most of a lone hole, as are a form's distances to the chosen site and to other forms. The film's change leaves out any atom that is added or taken out, with its bonds.", "film's_making": "The film is modelled by 7 cubic, periodic and stoichiometric cells of 174 atoms, with no surface and no hydrogen of their own. A learned potential cooled each from a melt, at 30 K/ps from 1,900 to 700 K, at no pressure. Most compositions were cooled more slowly, but those like this one then tend to crystallise. 1 more of this film's cells was dropped for beginning to crystallise. r²SCAN relaxed the cells to zero pressure, though a cube keeps a shear stress of about 1 GPa, and aged them: it put a vacancy (neutral, and +2) or a proton at each O, or a hydride beside each metal atom, relaxed, undid that and relaxed again, and kept any form that was over 0.04 eV lower with no O–O or metal–metal bond. A wider search can still find lower ones. A sputtered or ALD film isn't made so, and its structure may differ.", "known_errors": "At 30 sites of ten such defects in three compositions, r²SCAN's search was repeated with up to twice the starts and other random shakes. Of their 55 forms, 51 kept their energy within 0.05 eV. The other four differed by 0.3 to 0.5 eV (20 to 35% of r²SCAN's mean gap), two each way, so a search can miss a lower form. In cells four times as large, relaxed again in r²SCAN at the lower cutoff and with no new search, 55 formation energies moved by 0.13 eV, and 39 levels by 0.12 (root mean squares; both about 9% of that gap). Those of charged added O, of two holes and of two trapped electrons moved by up to 0.5. At the same structures, 16 r²SCAN levels differed in VASP by 0.04 eV, and 47 formation energies by 0.08 (root mean squares; 3 and 6% of that gap). From each method's conduction edge, 27 two-electron levels of added O, and of N, F or Cl in an O's place, lay on average 0.60 eV higher in r²SCAN than in the RPA with G₀W₀'s edge, and 0.42 higher in HSE06 (20 and 14% of G₀W₀'s gap). DD-PBE0's and HISS's differed from the RPA's by 2 and 4% of it (root mean squares).", "lab_check": "No energy or level of this defect in an amorphous film was compared with a measurement, so those and their trends with composition are unchecked. We found no sound measured energy of a peroxide of In, Ga or Zn. In crystals, the enthalpies of making Li₂O₂, SrO₂ and BaO₂ from their metals' oxides and O₂ were compared with measured ones, at 298 K and with r²SCAN's harmonic modes. HSE06's were too high by 0.29 eV for each added O (a root mean square; 49% of their size), which misses our bar of 0.2 eV, DD-PBE0's by 49%, HISS's by 41% and r²SCAN's by 27%. HSE06's changes between metals were off by 17% of the measured changes, within our bar of 50%. HSE06's gap of amorphous InGaZnO₄ is 21% under measured ones, and DD-PBE0's and HISS's are 8 to 9% over.", "cell": {"atoms": "In60 Zn12 O102", "side_Å": 13.24, "film's_density_g/cm³": 6.63}, "site": "cell 3, site 139, an O that was chosen at random, apart from its cell's others, though its defect then led to a lower form of the cell", "cell's_gap_eV": {"r²SCAN": 0.95, "HSE06": 1.98, "DD-PBE0": 2.61, "HISS": 2.87, "HSE06, relaxed": 2.04}, "calculated_static_permittivity_in_the_correction": 15.4, "charges": [{"charge": "0", "starting_structures": "51", "it_is": "a peroxide ion", "bonds": ["O–O at 1.481 Å"], "its_anions": [{"atom": "O", "its_metals_(and_how_many_O_each_has)": "In at 2.12 Å (5 O), In at 2.19 Å (6 O)", "Bader_charge_e": -0.73}, {"atom": "O", "its_metals_(and_how_many_O_each_has)": "In at 2.18 Å (6 O), In at 2.42 Å (6 O)", "Bader_charge_e": -0.71}], "from_the_chosen_site_Å": 3.28, "film's_change": {"furthest_move": "O by 0.56 Å", "move_over_0.5_Å": "1 O", "bonds_broken": "1 In–O", "bonds_made": "1 In–O"}, "atoms_within_3.5_Å_xyz": "O -0.47 -0.31 0.48; O 0.47 0.31 -0.48; In -0.78 1.94 -1.22; In -1.99 -1.20 -0.72; In 0.70 -0.70 2.29; In 2.78 -0.30 -0.09; O -0.44 -2.22 -1.75; O 1.84 -1.94 1.03; O -1.34 2.55 0.73; In 0.65 -0.79 -2.89; O 2.37 0.57 1.94; O -1.94 0.11 -2.44; O 2.21 -1.65 -1.62; In 1.07 -3.10 -0.50; O 0.37 1.39 -3.00", "its_own_atoms'_wavenumbers_cm⁻¹": [886, 523, 419, 254, 246, 210], "formation_energy_eV": {"r²SCAN": 0.61, "HSE06": 0.74, "DD-PBE0": 0.74, "HISS": 0.59, "HSE06, relaxed": 0.75}, "to_add_for_a_free_energy_eV": {"against": "0.2 bar of O₂"}}, {"charge": "−1", "starting_structures": "15, of which 7 trapped their charge on other atoms and 2 spread the hole over many atoms", "its_anions": [{"atom": "O", "its_metals_(and_how_many_O_each_has)": "Zn at 2.11 Å (5 O), In at 2.24 Å (6 O), In at 2.24 Å (5 O), In at 2.38 Å (6 O)", "Bader_charge_e": -1.05, "spin": 0.46}], "atoms_with_at_least_0.1_of_the_hole's_spin": [{"atom": "O", "its_metals_(and_how_many_O_each_has)": "Zn at 2.11 Å (5 O), In at 2.24 Å (6 O), In at 2.24 Å (5 O), In at 2.38 Å (6 O)", "Bader_charge_e": -1.05, "spin": 0.46, "is_the_defect's_own_atom": true}, {"atom": "O", "its_metals_(and_how_many_O_each_has)": "In at 2.14 Å (5 O), In at 2.17 Å (5 O), In at 2.32 Å (6 O)", "Bader_charge_e": -1.05, "spin": 0.42, "from_the_first_Å": 2.25, "is_the_defect's_own_atom": false}], "from_the_chosen_site_Å": 6.54, "film's_change": {"furthest_move": "O by 0.79 Å", "move_over_0.5_Å": "2 O", "bonds_broken": "1 In–O", "bonds_made": "1 In–O"}, "atoms_within_3.5_Å_xyz": "O 0.00 0.00 0.00; Zn 0.24 -1.19 1.73; In 0.33 1.79 -1.31; In -1.95 -0.99 -0.52; O -1.81 1.14 -0.68; In 1.91 -0.79 -1.18; O 1.73 -1.94 0.55; O -1.00 -2.47 0.68; O 1.09 0.44 -2.65; O 2.77 0.94 -0.38; O 1.27 0.35 2.69; O 1.02 2.99 0.26; In 2.33 1.75 1.45; In -2.85 1.48 1.19; O 1.00 -2.55 -2.06", "formation_energy_eV": {"r²SCAN": 0.67, "HSE06": 1.04, "DD-PBE0": 0.75, "HISS": 0.72, "HSE06, relaxed": 0.97}, "of_which_the_images'_correction_in_r²SCAN_eV": 0.06, "the_hole_as_it_relaxed_in_HSE06_directly,_with_that_method's_lengths_and_spins": {"its_anions": [{"atom": "O", "its_metals_(and_how_many_O_each_has)": "Zn at 2.15 Å (5 O), In at 2.23 Å (5 O), In at 2.23 Å (6 O), In at 2.40 Å (6 O)", "spin": 0.49}], "atoms_with_at_least_0.1_of_the_hole's_spin": [{"atom": "O", "its_metals_(and_how_many_O_each_has)": "Zn at 2.15 Å (5 O), In at 2.23 Å (5 O), In at 2.23 Å (6 O), In at 2.40 Å (6 O)", "spin": 0.49, "is_the_defect's_own_atom": true}, {"atom": "O", "its_metals_(and_how_many_O_each_has)": "In at 2.13 Å (5 O), In at 2.17 Å (5 O), In at 2.29 Å (6 O)", "spin": 0.44, "from_the_first_Å": 2.21, "is_the_defect's_own_atom": false}], "from_the_chosen_site_Å": 6.55, "from_the_other_charges'_forms_Å": {"0": 5.0, "−2": 0.5}, "film's_change": {"furthest_move": "O by 0.78 Å", "move_over_0.5_Å": "2 O", "bonds_broken": "1 In–O", "bonds_made": "1 In–O"}, "formation_energy_eV": {"HSE06, relaxed": 0.97}}}, {"charge": "−2", "starting_structures": "39", "it_is": "an oxide ion", "its_anions": [{"atom": "O", "its_metals_(and_how_many_O_each_has)": "Zn at 2.04 Å (5 O), In at 2.12 Å (6 O), In at 2.15 Å (6 O), In at 2.18 Å (6 O)", "Bader_charge_e": -1.29}], "from_the_chosen_site_Å": 6.5, "film's_change": {"furthest_move": "O by 0.94 Å", "move_over_0.5_Å": "4 O", "bonds_broken": "2 In–O and 1 Zn–O", "bonds_made": "3 In–O and 1 Zn–O"}, "atoms_within_3.5_Å_xyz": "O 0.00 0.00 0.00; Zn 0.20 -0.82 1.86; In 0.25 1.92 -0.84; In -2.06 -0.59 -0.15; In 1.95 -0.56 -0.80; O -1.97 1.62 -0.08; O -1.05 -2.19 1.12; O 1.78 -1.78 0.98; O 1.35 0.81 -2.31; O 2.80 1.02 0.27; O 1.03 -2.32 -1.68; O 0.99 0.59 2.98; O 1.02 3.10 0.72; In 0.39 -3.37 0.12", "its_own_atoms'_wavenumbers_cm⁻¹": [542, 525, 306], "formation_energy_eV": {"r²SCAN": 0.11, "HSE06": 0.13, "DD-PBE0": -0.44, "HISS": -0.81, "HSE06, relaxed": 0.03}, "of_which_the_images'_correction_in_r²SCAN_eV": 0.28, "to_add_for_a_free_energy_eV": {"against": "0.2 bar of O₂", "100 °C": 0.39}}], "between_the_charges'_forms_in_r²SCAN_Å": {"0 and −1": 5.0, "0 and −2": 5.1, "−1 and −2": 0.5}, "levels_from_the_conduction_edge_eV": {"(0/−2)": {"r²SCAN": -0.25, "HSE06": -0.3, "DD-PBE0": -0.59, "HISS": -0.7, "HSE06, relaxed": -0.36}, "(0/−1)": {"r²SCAN": 0.06, "HSE06": 0.3, "DD-PBE0": 0.01, "HISS": 0.13, "HSE06, relaxed": 0.22}, "(−1/−2)": {"r²SCAN": -0.56, "HSE06": -0.91, "DD-PBE0": -1.19, "HISS": -1.54, "HSE06, relaxed": -0.94}}, "those_levels_over_the_valence_edge_eV": {"(0/−2)": {"r²SCAN": 0.7, "HSE06": 1.67, "DD-PBE0": 2.02, "HISS": 2.17, "HSE06, relaxed": 1.68}, "(0/−1)": {"r²SCAN": 1.01, "HSE06": 2.28, "DD-PBE0": 2.62, "HISS": 3.0, "HSE06, relaxed": 2.26}, "(−1/−2)": {"r²SCAN": 0.39, "HSE06": 1.07, "DD-PBE0": 1.42, "HISS": 1.33, "HSE06, relaxed": 1.1}}, "correlation_energy_U,_the_second_electron's_level_less_the_first's_eV": {"r²SCAN": -0.62, "HSE06": -1.21, "DD-PBE0": -1.2, "HISS": -1.67, "HSE06, relaxed": -1.16}, "stablest_of_these_charges_at_the_conduction_edge,_before_any_hop": {"r²SCAN": "−2", "HSE06": "−2", "DD-PBE0": "−2", "HISS": "−2", "HSE06, relaxed": "−2"}, "those_methods_agree_on_it": true, "notes": ["Adding this defect and undoing it lowered the cell by 0.51 eV in r²SCAN, so the search began again from the lower cell, in which the chosen O may have moved, and all values are counted from that.", "At charge −2, this is the form into which it settled while its hops were searched, 0.10 eV under the first search's lowest in r²SCAN."], "note_on_the_runs": "A run of rough relaxations has up to four, with the time of all and the steps of the longest.", "run_times": ["rough r²SCAN relaxations of a search, in our DFT code, 75 runs (174 to 175 atoms): 95 to 1,777 s each on 4 vCPUs (AMD EPYC, AMD EPYC 9755, Intel Xeon).", "relaxations with a learned potential, and not DFT, 4 runs (175 atoms): 7 to 9 s each on one shared H100.", "r²SCAN relaxation and single point, in our DFT code, 9 runs (174 to 175 atoms): 207 to 461 s each on 8 vCPUs (AMD EPYC, AMD EPYC 9755, Intel Xeon).", "single points in HSE06, DD-PBE0, HISS, with the search for lower states, in our DFT code, 6 runs (174 to 175 atoms): 41 to 121 s each on one H100.", "HSE06 relaxation and single point, in our DFT code, 8 runs (174 to 175 atoms): 28 to 70 s each on one H100.", "r²SCAN force constants by finite differences, in our DFT code, 4 runs (174 to 175 atoms): 177 to 787 s each on 8 vCPUs (AMD EPYC, Intel Xeon).", "the molecule O₂ in each method, in our DFT code (2 atoms): 76 s on one H200.", "rough r²SCAN relaxations of a search, in our DFT code (174 atoms): 53 s on 8 vCPUs (AMD EPYC).", "single points in r²SCAN, HSE06, DD-PBE0, HISS, with the search for lower states, in our DFT code (174 atoms): 150 s on one H100.", "single points in HSE06, with the search for lower states, in our DFT code (174 atoms): 43 s on one H100."]}